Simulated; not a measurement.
{"formula": "NiPd", "space_group": "C2/m", "property": "band gap", "method": {"name": "HSE06, without phonons or spin–orbit coupling", "program": "dft", "known_error": "In our tests HSE06 closed several narrow gaps, of up to 0.3 eV, and an optical one of 0.75 eV. A zero can also be false where the real crystal has a lower symmetry."}, "notes": ["The remaining notes are on the crystal's structure and ground state.", "r²SCAN can give a metal moments that are too large, or that the real one lacks, and can choose the wrong order."], "values": {"band_gap_eV": 0.0}, "structure": {"cell": {"a": 8.85, "b": 2.673, "c": 4.493, "beta": 103.73}, "sites": [["Ni", "4i", 0.1364, 0, 0.372], ["Pd", "4i", 0.3831, 0, 0.1481]], "relaxed_in": "r²SCAN", "starting_structure": "a calculated one from the Alexandria database"}, "ground_state": {"method": "r²SCAN", "program": "dft", "energy_above_hull_meV_per_atom": 44, "band_gap_eV": 0.0, "magnetic_order": "ferromagnetic"}, "notes_on_the_results": {"notes": ["Neither spin has a gap at the Fermi level in HSE06."]}, "run_times": {"this_property": ["HSE06 single point with band energies (4 atoms, 288 k-points, bands at 10 k-points, spin-polarised): 14 min on 16 vCPUs (AMD EPYC).", "HSE06 single point (4 atoms, 288 k-points, spin-polarised): 90 s on 16 vCPUs (Intel Xeon).", "Together these used 4.0 vCPU-hours."]}}